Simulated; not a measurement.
{"formula": "Hf6ON", "space_group": "R-3", "property": "optical response and colour of a metal", "method": {"name": "r²SCAN", "program": "dft", "known_error": "In our tests on 21 metals, its reflectance near 633 nm missed the measured one by 4 percentage points in the median, but by 19 to 28 in copper, TiN and AuAl₂, and in an earlier test by 38 in VN."}, "notes": ["The spectrum is that of independent particles, without local fields or spin–orbit coupling. The free electrons' damping isn't calculated, but taken as 0.1 eV. The transitions between bands are smeared by 0.1 eV, and their lifetimes, which would smooth peaks and dips, are left out.", "A reflectance is a flat surface's at normal incidence, and the colour is that of its mirror reflection in daylight. They and ε are means over polarisations. The film is free-standing and has that mean ε, and the sunlight is AM1.5G. The sphere is far smaller than the wavelength, and a value for a range is a mean over photon energy.", "The lowest plasmon is taken as the first energy at which ε₁ rises through zero with an ε₂ under 2, or under 5 if that zero is sharp. The strongest peak of energy loss can lie far higher. Over 8 eV ε₁ often grazes zero, so the plasmon can be many eV wide, and another zero could have counted. Its energy hasn't been tested against measurement."], "structure": {"cell": {"a": 5.56, "c": 15.46}, "sites": [["Hf", "18f", 0.0039, 0.344, 0.2496], ["O", "3a", 0, 0, 0], ["N", "3b", 0, 0, 0.5]], "relaxed_in": "r²SCAN", "starting_structure": "a calculated one from the Open Quantum Materials Database"}, "values": {"unscreened_plasma_energy_of_free_electrons_eV": 2.63, "least_unscreened_plasma_energy_over_polarisations_eV": 2.27, "polarisation_of_plasmon_and_onset": "along c", "lowest_plasmon_eV": 14.23, "interband_onset_eV": null, "reflectance_percent": {"450 nm": 47, "550 nm": 47, "633 nm": 49, "650 nm": 50}, "permittivity_at_633_nm": {"ε1": 3.5, "ε2": 18}, "interband_ε2": {"0.5 eV": 21, "0.75 eV": 24, "1 eV": 30, "1.25 eV": 25, "1.5 eV": 25, "2 eV": 18, "3 eV": 15, "5 eV": 6.4}, "colour_CIELAB": {"L*": 75, "a*": 0, "b*": 1, "C*": 1}, "sunlight_absorbed_by_an_opaque_piece_percent": 48, "daylight_through_a_10_nm_film_percent": 26, "width_of_hyperbolic_range_eV": 0.0, "absorption_of_a_small_sphere_in_water_um2_per_um3": {"400 to 700 nm": 14, "700 to 1350 nm": 4.5}, "mean_interband_ε2_from_800_to_2500_nm": 26}, "ground_state": {"method": "r²SCAN", "program": "dft", "energy_above_hull_meV_per_atom": 4, "magnetic_order": "none"}, "notes_on_the_results": {"notes": ["The free electrons' plasma energy is 2.63 eV (2.3 across c and 3.2 along c). The plasmon is given for light polarised along c, where the crystal conducts best. That polarisation's ε₁ first rises through zero at 0.54 eV, but with an ε₂ of 23 that is too damped to count as a plasmon. The lowest zero that is sharp, or has little loss, is the plasmon at 14.23 eV.", "Up to 8 eV, the mean ε₂ of the transitions between bands has a local peak of 31 at 1.0 eV. For light polarised along c, the ε₂ of the transitions between bands is already over 1 at 0.3 eV, the lowest energy that is looked at, so no onset is given. A clear window, in which it stays under 1 just above the plasmon, is looked for only where the plasmon lies under 5 eV.", "At 633 nm, depending on the polarisation, it reflects 48% across c and 53% along c, a contrast of 5 points.", "The absorption of a small sphere of it in water has no strong, clear peak between 0.5 and 5 eV, but rises to 60 μm² per μm³ by 5 eV. The sphere's plasmon needs ε₁ near −3.5 and a small ε₂.", "From 3.06 eV to 4.19 eV, ε₁ is negative for one polarisation and positive for another, and that is the widest of several such stretches. But to count as hyperbolic it has to be larger in size than ε₂ in both, and no such range is 0.05 eV wide. Within that stretch it comes nearest at 3.36 eV, where ε is −2.6 + 13i across c and 2.9 + 11i along c."]}, "run_times": {"this_property": ["r²SCAN single point with independent-particle optics (8 atoms, 448 k-points, 72 empty bands): 35 min on 4 vCPUs (AMD EPYC)."]}}